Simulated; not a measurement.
{"formula": "Na2CdCl4", "space_group": "Pbam", "property": "surface energy and band edges", "of": {"face": "(0 1 0)", "termination": "Cl, with Na at 0.26 Å beneath it as cut"}, "method": {"name": "r²SCAN on a slab, with HSE06 for the band edges that are marked so", "program": "dft", "known_error": "In our tests on ten faces, ionisation energies were on average 0.4 eV off in HSE06 and 0.8 in r²SCAN, and up to 1.1 and 1.7 too low (MgO), and seven faces' affinities 0.3 and 0.4 eV off on average, and up to 0.9 and 1.2; the surface energy is untested."}, "notes": ["The cut breaks 21.8 Na–Cl (2.82 to 3.47 Å) bonds per nm², for the two new faces together.", "The slab is bare and stoichiometric. A learned potential (PET-OMat) chose its cut and starting positions, from which r²SCAN relaxed it, with its middle held. A reconstruction may have been missed.", "The remaining notes are on the crystal's structure and ground state.", "The gap of a halide in r²SCAN is typically 25 to 35% too narrow, by our tests."], "caution": "The crystal's structure or ground state is in some doubt; see the notes after the results.", "structure": {"cell": {"a": 7.002, "b": 11.986, "c": 3.928}, "sites": [["Na", "4g", 0.0877, 0.3178, 0], ["Cd", "2b", 0, 0, 0.5], ["Cl", "4g", 0.2478, 0.0434, 0], ["Cl", "4h", 0.1254, 0.7964, 0.5]], "relaxed_in": "r²SCAN", "starting_structure": "a calculated one from the Materials Project", "slab": {"atoms": 28, "thickness_A": 24.0, "surface_cell": {"a": 3.93, "b": 7.0, "gamma": 90.0}}}, "values": {"surface_energy_J_per_m2": 0.27, "ionisation_energy_eV": 7.13, "electron_affinity_eV": 2.74, "ionisation_energy_hse06_eV": 7.69, "electron_affinity_hse06_eV": 2.57, "gap_at_face_eV": 4.39, "tensile_surface_stress_averaged_over_directions_N_per_m": -0.2, "outer_atoms_move_out_from_slab_middle_A": {"Cl": -0.11}}, "ground_state": {"method": "r²SCAN", "program": "dft", "energy_above_hull_meV_per_atom": 5, "magnetic_order": "none"}, "notes_on_the_results": {"notes": ["Another cut of this face gives 0.25 J/m², as the mean of its two sides.", "The remaining notes are on the crystal's structure and ground state.", "Learned potentials relaxed some other structures of this formula and put them higher, and DFT didn't calculate them, so one may still be lower."]}, "run_times": {"this_property": ["The learned potential PET-OMat, first guess at the structure, which DFT may not use (14 atoms): 10 s on 4 vCPUs (Intel Xeon).", "The learned potential PET-OMat, screening and relaxations of candidate slabs, 3 runs (at most 128 atoms): from 49 s (1 face) to 6.1 min (12 faces) on 16 vCPUs, summing to 7.8 min.", "r²SCAN single point, 6 runs (cell with vacuum): from 6 s (28 atoms, 18 k-points) to 31 s (42 atoms, 12 k-points) on 16 vCPUs, summing to 1.9 min.", "r²SCAN single point, 10 runs: from 6 s (14 atoms, 54 k-points) to 2.2 min (56 atoms, 6 k-points, cell with vacuum) on 4 vCPUs, summing to 5.7 min.", "r²SCAN relaxation in a fixed cell, 6 runs (cell with vacuum): from 7 s (28 atoms, 15 k-points, 2 steps) to 62 s (42 atoms, 10 k-points, 6 steps) on 16 vCPUs, summing to 2.8 min.", "r²SCAN relaxation in a fixed cell, 2 runs (cell with vacuum): 49 s (14 atoms, 15 k-points, 4 steps) and 1.7 min (56 atoms, 4 k-points, 5 steps) on 4 vCPUs (Intel Xeon).", "r²SCAN single point with band energies, 4 runs (cell with vacuum): from 49 s (28 atoms, 18 k-points, bands at 26 k-points) to 1.7 min (42 atoms, 12 k-points, bands at 21 k-points) on 16 vCPUs, summing to 4.2 min.", "r²SCAN single point with band energies, 2 runs (14 atoms, bands at 1 k-point): 11 s (20 k-points) and 18 s (30 k-points) on 4 vCPUs (Intel Xeon).", "HSE06 single point with band energies (14 atoms, 20 k-points, bands at 3 k-points): 19 s on 16 vCPUs (Intel Xeon).", "HSE06 single point, 4 runs (cell with vacuum): from 28 s (14 atoms, 8 k-points) to 2.4 min (56 atoms, 2 k-points) on 16 vCPUs (Intel Xeon), summing to 4.3 min.", "Together these used 6.3 vCPU-hours.", "These runs were for 4 cuts of its faces together."]}}